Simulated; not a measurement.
{"formula": "Ba2Ga5Sn3", "space_group": "P-4m2", "property": "orbital make-up of the electronic states", "method": {"name": "r²SCAN, with Löwdin's projections of the states", "program": "our DFT code", "known_error": "In our tests on 61 crystals, our DFT code and VASP agreed within 0.05 eV on a centre and 1 point on a share nine times in ten, but another choice of orbitals often changes a share by 10 to 60% of itself, and typically moves a centre by 0.1 eV, or by 0.3 for an early metal's d and 0.7 for a metal's p."}, "notes": ["Our DFT code projects the states on free atoms' orbitals, made orthogonal by Löwdin's method, and our own script averages over energy, so counts and shares are approximate.", "A shell's centre is the mean energy of the middle 80% of its filled states, over all its element's atoms, and its marks are the means around their 10% and 90% points. Its count includes its share of the bonds, so a formally empty shell has one too.", "Energies are from the Fermi level, and states are counted down to −17 eV. A shell may have gaps between its marks, so its centre is a mean and needn't be a level. Weight in a distant band can pull a mark far out, and the centre too.", "Densities of states are of both spins, and are converged to about 5%, except beside narrow peaks and in dips. Those at the Fermi level are averaged over about 0.1 eV, so beside a steep edge they take in its tail.", "The rest of the states lies in shells that aren't named, such as most elements' outer s, or in no orbital, as between the atoms. Most metals' empty p shells aren't projected on, so their neighbours' counts and shares take in part of that weight.", "The empty d shell of Ba is projected on for the shares, and not for the counts.", "The d shell of Ba is wide enough to take in part of the neighbours' states, so its weight at the Fermi level can be too high.", "These states are calculated without spin–orbit coupling, which would split Ba 5p and Sn 5p.", "The remaining notes are on the crystal's structure and ground state.", "r²SCAN puts grey tin, the reference for Sn, about 0.1 eV per atom too far below white tin, the metal (against the real difference in Mehl et al., arXiv:2010.07168). So a metal's formation energy can be about 0.1 eV too high for each Sn atom, as our fit to measured intermetallics also finds, with a wide scatter. That changes its energy above the hull only where elemental Sn is a competing phase."], "caution": "The crystal's structure or ground state is in some doubt; see the notes after the results.", "structure": {"cell": {"a": 4.986, "c": 10.643}, "sites": [["Ba", "2g", 0, 0.5, 0.2331], ["Ga", "1a", 0, 0, 0], ["Ga", "1b", 0.5, 0.5, 0], ["Ga", "1c", 0.5, 0.5, 0.5], ["Ga", "2g", 0, 0.5, 0.8954], ["Sn", "1d", 0, 0, 0.5], ["Sn", "2g", 0, 0.5, 0.6374]], "relaxed_in": "r²SCAN", "starting_structure": "a calculated one from the Alexandria database"}, "values": {"filled_shells": {"Ba 5p": {"electrons_per_atom": 5.9, "centre_eV": -14.34, "lower_mark_eV": -14.4, "upper_mark_eV": -13.8}, "Ga 4s": {"electrons_per_atom": 1.3, "centre_eV": -6.15, "lower_mark_eV": -9.2, "upper_mark_eV": -1.9}, "Ga 4p": {"electrons_per_atom": 2.2, "centre_eV": -3.23, "lower_mark_eV": -8.6, "upper_mark_eV": -0.7}, "Sn 5s": {"electrons_per_atom": 1.4, "centre_eV": -7.79, "lower_mark_eV": -10.5, "upper_mark_eV": -2.8}, "Sn 5p": {"electrons_per_atom": 2.8, "centre_eV": -3.54, "lower_mark_eV": -8.1, "upper_mark_eV": -1.0}}, "states_at_the_fermi_level_per_eV_per_atom": 0.3, "mean_states_per_eV_per_atom_in_ranges_from_the_fermi_level": {"−1.5 to 0 eV": 0.37, "−0.3 to 0 eV": 0.29, "0 to 0.3 eV": 0.35, "0 to 1.5 eV": 0.48}, "shares_at_the_fermi_level_percent": {"Ga 4p": 38, "Sn 5p": 22, "Ba 5d": 16, "Ga 4s": 12, "Sn 5s": 6, "the rest": 5}, "states_at_the_fermi_level_per_eV_per_atom_of_its_element": {"Ba 5d": 0.24, "Ga 4s": 0.071, "Ga 4p": 0.23, "Sn 5s": 0.063, "Sn 5p": 0.22}}, "ground_state": {"method": "r²SCAN", "program": "our DFT code", "energy_above_hull_meV_per_atom": 77, "magnetic_order": "none"}, "notes_on_the_results": {"notes": ["Within 1.5 eV of the Fermi level the density of states, per eV and atom and averaged over about 0.1 eV, is highest (0.70) at −1.45 eV. Within 1.5 eV of the Fermi level it is lowest (0.22) at −0.90 eV.", "The remaining notes are on the crystal's structure and ground state.", "Another structure of this formula, one from Alexandria in space group C2/c, lies 53 meV per atom below the crystal."]}, "run_times": {"this_property": ["Our DFT code, r²SCAN single point with density of states, 2 runs (10 atoms, 196 k-points, 1,183-point k-mesh for the density of states): 26 to 34 s each on 16 vCPUs (AMD EPYC).", "Of these, the runs added for the analysis of the shells (methods run: r²SCAN) used 6.9 vCPU-minutes.", "Of these, the runs added for the analysis of the Fermi level (methods run: r²SCAN) used 9.1 vCPU-minutes.", "A calculation may also rest on runs that weren't added for it."]}}